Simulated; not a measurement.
{"property": "capture of carriers at a defect's level", "host": "α-Al₂O₃", "formula": "Al2O3", "space_group": "R-3c", "defect": "F on a site of O next to F on a site of O", "symbol": "F_O–F_O", "level": "(+2/+1)", "method": "Every value is calculated by DFT, and not measured, in our plane-wave PAW DFT code. Each is under its method's name: the screened hybrid HSE06; DD-r²SCAN, which is r²SCAN with a share of 1/ε∞ = 0.322 of unscreened exact exchange; the middle-range hybrid HISS; or plain r²SCAN, whose gap is too narrow. The cell has 190 sites, on r²SCAN's lattice, with one mean-value k-point and smooth cutoffs centred on 510 eV (HSE06 and HISS) and 570 eV (DD-r²SCAN and r²SCAN). Each charge's start came from a search of many sites, shapes and spins in r²SCAN and HSE06, on an earlier build. HSE06 relaxed those starts. To find two states that a downhill path joins, one charge's structure is then given the other charge and relaxed. Each method relaxed both states at those spins, and followed each along the line through the minima, with closed shells kept unpolarised. Lower electronic states were searched for at both minima's structures, and not at the other points. The points take a looser SCF tolerance than the default, which moved a test's energy by under 0.2 meV. Where the carrier leaves its orbital on the defect, the difference of the two curves is extended as a straight line. Levels have Kumagai and Oba's correction (Phys. Rev. B 89, 195205), and count from that method's own band edges. The ions beyond the cell are added, as a second vibration that a point charge displaces, to the relaxation energies, Huang–Rhys factors, light, barriers and cross-sections. Cross-sections follow Alkauskas, Yan and Van de Walle (Phys. Rev. B 90, 075202), on each method's anharmonic curves. All take HSE06's electron–phonon coupling with the bands within 26 meV of the edge, uncorrected for the cell's charge, and a point charge's Sommerfeld factor at HSE06's harmonic mean mass. That analysis is by our own code. There is no spin–orbit coupling, dispersion term, vibrational entropy or narrowing of the gap by vibrations.", "lab_check": {"result": "This kind missed most of the marks that were set before it was compared with measurements. Only its levels passed. The figures are HSE06's, mostly for Si, Ge and GaN, and no gate oxide or silicon nitride was checked.", "levels": "Passed in HSE06 and DD-r²SCAN, and missed in the other two. 55 of 57 were found, and missed by 0.13 eV on average (10% of the gap), and by up to 0.67. DD-r²SCAN's missed by 0.13, HISS's by 0.18 and r²SCAN's by 0.28. Differences within a host missed by 0.14 eV, which is 90% of their mean size, though those over 0.2 eV had the right sign in 93% of pairs. The only three in oxides (Ga₂O₃ and ZnO) were all about 0.4 eV too shallow (34 to 71% of their depth). HSE06's gaps of GaN and AlN are 8% too narrow, and the other hybrids' 5 to 16% too wide. Oxides' gaps may be further off.", "relaxation_energies": "Missed. 20 were too large by 0.17 eV on average (53% of the measured mean), as an offset and not a factor, and the other hybrids' were larger still. In GaN about 0.07 eV of that comes from how the measured ones are defined. Changes within a host were good to 28%, and those over 0.1 eV had the right sign in 96% of pairs. Ten phonon energies were 37% too low, largely as they leave out the ions beyond the cell.", "light": "Missed. All 16 energies were too low, by 0.45 eV on average (17%; DD-r²SCAN's missed by 12% and HISS's by 11%) and by up to 1.3 in ZnO, though changes over 0.2 eV within a host all had the right sign. Ten widths in GaN were within 11% on average, but their order was unreliable.", "cross_sections": "Missed badly. 30 of 44 got a value. The 16 that release under three times their relaxation energy were off by a median factor of 10, and by up to 10⁵. The other 14 were off by a median factor of about 6,000, and by up to 10¹⁰ or more, nearly all too low, as were all 7 at attractive centres.", "barriers": "Missed. The cross-sections' own had a value for only 11, which missed by 0.02 eV on average, or as much as their size. Of the 16 classical barriers on the curves, 8 were under 0.1 eV, and the rest were 0.12 to 2.3 eV. So a high barrier or a small cross-section here doesn't show that the real capture is slow."}, "known_error": "A random sample, of 69 levels of 25 defects, was repeated in HSE06 in a cell about twice as large, at one k-point. In gaps over 2 eV the levels moved by 0.3% of the gap on average, the relaxation energies by 1.5% of their mean and the barriers by 5% of theirs. In narrower gaps those were 1.3%, 7% and 27%, the last mostly in a few cases. Cross-sections typically moved under twofold, but at worst by over 10⁵ (in Ge). By the later, fuller set of those repeats, about one in nine distances between the minima, and one in seven Huang–Rhys factors, moved by 10% or more. Searching 26 crossings in all coordinates changed their barriers by about 20% of their mean, and lowered 5 by over 0.1 eV. In a small cell, VASP's HSE06 repeated 172 sums of the two relaxation energies to 0.3% of their mean in the wider gaps, and to 0.5% in the narrower. In one more it ended in another electronic state, and was 55% higher. A barrier that rests on an extended curve is rough. Searching 61 defects again, with three times the random moves, found a lower state at 7 of their 183 stable charges (4%).", "definitions": "Q is the mass-weighted distance along the straight line from the higher charge's minimum (x = 0) to the lower's (x = 1). A charge's relaxation energy is its energy at the other's structure above its own minimum. Its phonon energy is from the cell's curvature along Q about that minimum, and its Huang–Rhys factor counts the phonons in its relaxation. A barrier on the curves is the least classical energy at which the two states meet, with the carrier at its band's edge. Tunnelling or a crossing off the line can make a real activation energy far lower, and a repulsive centre's field adds to it. Marcus's is (released − λ)²/4λ, for the mean relaxation energy λ, where the two are within twofold. A capture is inverted if it releases more than the final charge's relaxation energy. Light's energies are vertical ones, between the level and that band's edge. They're given where they lie in the gap and both charges keep the carrier on the defect, and don't show that it glows. A width is at half height, for a Gaussian. It takes one vibration along the line for all those in the cell, and so is narrower than they would give wherever soft and stiff ones both take part. A cross-section is for direct capture by many phonons alone, into one final structure, and is the coefficient over √(3kT/m), with the density-of-states mass. It leaves out capture through excited or hydrogen-like states, other vibrations, Auger capture and light, so a real one can be far larger. The carrier is taken to be in its band, though many oxides trap holes by themselves. A host's atom between the sites, with an empty site beside it, has sometimes just swung aside by about 1 Å, with its bonds whole. A small v is a vacancy.", "notes_with_values_in_HSE06_unless_they_name_another_method": ["Some of these results are doubtful; see the notes after them."], "band_gap_eV": {"HSE06": 8.11, "DD-r²SCAN": 10.15, "HISS": 9.45, "r²SCAN": 7.15}, "level_above_valence_band_eV": {"HSE06": 6.81, "DD-r²SCAN": 7.94, "HISS": 7.63, "r²SCAN": 6.01}, "distance_between_the_minima_u½Å": {"HSE06": 2.71, "DD-r²SCAN": 2.82, "HISS": 2.82, "r²SCAN": 2.75}, "longest_move_of_an_atom_Å": {"HSE06": 0.37, "DD-r²SCAN": 0.38, "HISS": 0.38, "r²SCAN": 0.37}, "part_of_each_relaxation_energy_from_ions_beyond_the_cell_eV": 0.39, "states": [{"charge": 2, "net_spin_μB": 0, "structure_in_HSE06": "One F lies on a 4-fold site of O, with 4 Al at 1.94 to 2.23 Å and 1 O at 2.48 Å. One F lies on a 4-fold site of O, with 4 Al at 1.94 to 2.22 Å and 1 O at 2.48 Å. Those two atoms are 2.66 Å apart.", "relaxation_energy_eV": {"HSE06": 2.65, "DD-r²SCAN": 2.88, "HISS": 2.91, "r²SCAN": 2.68}, "phonon_energy_meV": {"HSE06": 54, "DD-r²SCAN": 54, "HISS": 54, "r²SCAN": 53}, "Huang_Rhys_factor": {"HSE06": 46.0, "DD-r²SCAN": 50.0, "HISS": 50.0, "r²SCAN": 47.0}}, {"charge": 1, "net_spin_μB": 1, "structure_in_HSE06": "One F lies 0.44 Å from a 4-fold site of O, with 2 Al at 1.80 to 1.86 Å. One F lies 0.44 Å from a 4-fold site of O, with 2 Al at 1.80 to 1.86 Å. Those two atoms are 3.37 Å apart.", "relaxation_is_a_rough_one_from_an_extended_curve_in": "HSE06, DD-r²SCAN, HISS and r²SCAN", "relaxation_energy_eV": {"HSE06": 2.09, "DD-r²SCAN": 2.65, "HISS": 2.65, "r²SCAN": 2.08}, "phonon_energy_meV": {"HSE06": 50, "DD-r²SCAN": 53, "HISS": 53, "r²SCAN": 50}, "Huang_Rhys_factor": {"HSE06": 38.0, "DD-r²SCAN": 46.0, "HISS": 46.0, "r²SCAN": 38.0}}], "electron_capture": {"reaction": "F_O–F_O(+2) + e⁻ → F_O–F_O(+1)", "centre": "attractive", "energy_released_eV": {"HSE06": 1.3, "DD-r²SCAN": 2.21, "HISS": 1.81, "r²SCAN": 1.14}, "barrier_rests_on_an_extended_curve_in": "HSE06, DD-r²SCAN, HISS and r²SCAN", "barrier_on_the_curves_eV": {"HSE06": 0.09, "DD-r²SCAN": 0.02, "HISS": 0.07}, "Marcus's_barrier_eV": {"HSE06": 0.12, "DD-r²SCAN": 0.03, "HISS": 0.08, "r²SCAN": 0.16}, "absorbed_light_that_frees_the_carrier_eV": {"HSE06": 3.95, "DD-r²SCAN": 5.1, "HISS": 4.72, "r²SCAN": 3.82}, "doubts_on_the_cross_section": "A value over 1.1e-13 cm² passes what s-wave scattering allows at 300 K, so it only shows that the capture is very fast.", "direct_multiphonon_cross_section_at_300_K_cm²": {"HSE06": 8.5e-13, "DD-r²SCAN": 6.4e-12, "HISS": 1.2e-12, "r²SCAN": 2.5e-13}, "its_range_among_the_hybrids_in_decades": 0.9, "in_HSE06": {"coupling_eV_per_u½Å": 0.31, "coupling_taken_at": "F_O–F_O(+1)", "Sommerfeld_factor_at_300_K": 20.0, "coefficient_at_300_K_cm³_per_s": 1.6e-05, "cross_section_cm²": {"150 K": 1.1e-12, "450 K": 8.3e-13}, "its_activation_energy_near_300_K_eV": 0.0}}, "hole_capture": {"reaction": "F_O–F_O(+1) + h⁺ → F_O–F_O(+2)", "centre": "repulsive", "energy_released_eV": {"HSE06": 6.81, "DD-r²SCAN": 7.94, "HISS": 7.63, "r²SCAN": 6.01}, "barrier_on_the_curves_eV": {"DD-r²SCAN": "over 2.5", "HISS": "over 2.5"}, "Marcus's_barrier_eV": {"HSE06": 2.08, "DD-r²SCAN": 2.41, "HISS": 2.12, "r²SCAN": 1.38}, "emitted_light_eV": {"HSE06": 4.17, "DD-r²SCAN": 5.05, "HISS": 4.72, "r²SCAN": 3.33}, "its_width_at_0_K_eV": {"HSE06": 0.91, "DD-r²SCAN": 0.93, "HISS": 0.94, "r²SCAN": 0.91}, "doubts_on_the_cross_section": "The coupling along the line is very weak, as it is where symmetry forbids it, so other vibrations, or a band just past the edge, may carry the capture.", "direct_multiphonon_cross_section_at_300_K_cm²": {"HSE06": "under 1e-24", "DD-r²SCAN": "under 1e-24", "HISS": "under 1e-24", "r²SCAN": "under 1e-24"}, "in_HSE06": {"coupling_eV_per_u½Å": 0.0003, "coupling_taken_at": "F_O–F_O(+1)", "Sommerfeld_factor_at_300_K": 0.0013}}, "agreement_between_methods": {"the_level_lies": {"in the gap's upper half": "HSE06, DD-r²SCAN, HISS and r²SCAN"}, "the_lower_barrier_on_the_curves_is": {"the electron's": "HSE06, DD-r²SCAN, HISS and r²SCAN"}, "the_electron's_capture_is": {"not inverted": "HSE06, DD-r²SCAN, HISS and r²SCAN"}, "the_hole's_capture_is": {"inverted": "HSE06, DD-r²SCAN, HISS and r²SCAN"}, "range_of_λ_among_the_hybrids_as_percent_of_its_mean": 15}, "atoms_in_HSE06": {"orbital_that_takes_the_carrier": "By Löwdin's projections at x = 0.5 and one k-point, which can make like atoms differ, it has 20% on Al5 (mostly p), 20% on Al6 (mostly p) and 7% on O1 (mostly s), and 6% on the half of the atoms that is furthest from the defect.", "bonds_and_near_distances_that_change_most_Å_from_+2_to_+1": ["Al5–Al6 3.02 → 2.80", "Al5–F2 2.170 → 2.385", "Al6–F1 2.171 → 2.384", "Al4–F2 1.988 → 1.800", "Al3–F1 1.987 → 1.799", "Al6–F2 2.224 → 2.377", "O1–Al7 1.953 → 1.859"], "columns": "atom | place at x = 0, in Å from the defect's middle | move to x = 1, in Å | moments at x = 0 and 1, in μB | Bader charges likewise", "nearest_atoms": ["F1 | 1.15 0.66 -0.02 | 0.34 0.12 0.05 | 0.00 0.10 | -0.94 -0.99", "F2 | -1.15 -0.66 0.02 | -0.28 -0.23 -0.05 | 0.00 0.10 | -0.94 -0.99", "Al1 | 2.05 -0.78 0.91 | 0.00 0.02 -0.01 | 0.00 0.03 | 2.59 2.60", "Al2 | -0.35 -2.16 -0.91 | -0.02 0.01 0.01 | 0.00 0.03 | 2.59 2.60", "Al3 | 2.08 2.16 -0.93 | 0.03 0.01 0.01 | 0.00 0.01 | 2.59 2.60", "Al4 | -2.92 -0.72 0.93 | -0.03 -0.02 -0.01 | 0.00 0.01 | 2.59 2.60", "Al5 | -0.47 0.76 1.51 | 0.01 -0.01 -0.11 | 0.00 0.22 | 2.59 2.30", "Al6 | -0.42 0.78 -1.51 | 0.01 -0.01 0.11 | 0.00 0.22 | 2.59 2.30", "O1 | -1.05 1.81 0.00 | -0.10 0.17 0.00 | 0.00 0.10 | -1.71 -1.78", "Al7 | -2.79 2.05 -0.84 | -0.01 0.02 0.01 | 0.00 0.01 | 2.59 2.59"]}, "curves_in_HSE06": {"columns": "x | Q in u½Å | the cell's energy in eV above its own minimum, of F_O–F_O(+2) | of F_O–F_O(+1). Brackets mark a point that the curve leaves out, as one charge's electrons are changing their state there or before it, and a dash one that wasn't obtained.", "points": ["-0.93 | -2.51 | 2.645 | (3.616)", "-0.70 | -1.91 | 1.428 | (2.407)", "-0.48 | -1.29 | 0.619 | (1.596)", "-0.24 | -0.66 | 0.153 | (1.107)", "0.00 | 0.00 | 0.000 | (0.874)", "0.25 | 0.68 | 0.152 | (0.734)", "0.50 | 1.35 | 0.590 | 0.443", "0.75 | 2.03 | 1.296 | 0.129", "1.00 | 2.71 | 2.254 | 0.000", "1.27 | 3.43 | 3.546 | 0.166", "1.51 | 4.08 | 4.913 | 0.606", "1.77 | 4.78 | 6.610 | 1.400", "2.04 | 5.53 | 8.620 | 2.597"]}, "host_crystal": {"primitive_cell_Å": ["-4.7596 0.0000 0.0000", "2.3798 -4.1219 0.0000", "-2.3798 1.3740 4.3321"], "supercell_matrix": [[-2, -3, -1], [0, 2, -1], [3, 0, -1]], "nearest_image_Å": 12.7, "means_over_directions_in_r²SCAN": {"optical_permittivity": 3.1, "static_permittivity": 10.1, "mean_longitudinal_optical_phonon_meV": 108}, "masses_of_one_band_and_valley_in_HSE06": {"electron": {"density_of_states": 0.38, "harmonic_mean": 0.38}, "hole": {"density_of_states": 2.1, "harmonic_mean": 0.9}}}, "notes_on_the_results": {"notes_with_values_in_HSE06_unless_they_name_another_method": ["This F_O–F_O(+2) lies 0.12 eV above the lowest that was found at that charge, and so is metastable. The level between the two charges' lowest states is at 6.93 eV from the valence band's edge.", "F_O–F_O(+1) is never the lowest charge (a negative U), by at least 0.33 eV: +2 and 0 are equal at 6.60 eV from the valence band's edge.", "In the search for starts this pair at +2 lay above its separated parts at every Fermi level, so there it isn't bound, and would last only while they can't move.", "In DD-r²SCAN the carrier changes its orbital on the defect between the minima. The curves keep to one orbital, so barriers beyond that change are less sure."]}, "run_times": ["HSE06 relaxation and search for lower electronic states in our DFT code, 4 runs (190 atoms): 20 to 23 s each on one H100.", "HSE06 in our DFT code: both charges' relaxations, the points of both curves, and the searches for lower electronic states (190 atoms): 253 s on one H100.", "HSE06 relaxation of the perfect supercell, and band edges in the primitive cell, in our DFT code (190 atoms): 22 s on one H200.", "HSE06 electron–phonon couplings with the band edges in our DFT code (190 atoms): 74 s on one H100.", "DD-r²SCAN in our DFT code: both charges' relaxations, the points of both curves, and the searches for lower electronic states (190 atoms): 221 s on one H100.", "DD-r²SCAN relaxation of the perfect supercell, and band edges in the primitive cell, in our DFT code (190 atoms): 15 s on one H100.", "HISS in our DFT code: both charges' relaxations, the points of both curves, and the searches for lower electronic states (190 atoms): 213 s on one H100.", "HISS relaxation of the perfect supercell, and band edges in the primitive cell, in our DFT code (190 atoms): 28 s on one H200.", "r²SCAN in our DFT code: both charges' relaxations, the points of both curves, and the searches for lower electronic states (190 atoms): 612 s on 32 vCPUs (Intel Xeon 6975P-C).", "r²SCAN relaxation of the perfect supercell, and band edges in the primitive cell, in our DFT code (190 atoms): 20 s on 32 vCPUs (Intel Xeon)."]}